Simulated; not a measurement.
{"series": "Wet etching of Si(OH)₃–NH₂, with 6 further water molecules", "what_changes": "the etchant", "about": "These values are gathered from the members' own records, and the series may have further members that aren't given here. A pair of members is compared in the methods that have both. The methods disagree on it if two put it in opposite orders, each by more than any stated margin, and it's otherwise too close to tell if one is within that margin. Signs are counted likewise. A percentage is null where the mean size is within the margin. Agreement between methods doesn't show that they're right.", "quantities": [{"quantity": "the free-energy barrier at 25 °C, in kJ/mol, as the largest rise from the separate reactants, their complex or an intermediate", "methods_and_checks": ["Each cluster is a free molecule, whose name gives the bond that breaks after a dash, or as atoms 1 and 2 of its SMILES, and one step's rate isn't a film's etch rate. The functionals' values are def2-TZVPD single points by PySCF 2.15.1, in SMD water unless another continuum is named, on B3LYP-D4's structures, which a learned potential proposed, and with B3LYP-D4's vibrations. Any CCSD(T) is Psi4 1.11's DLPNO, with MP2's correction to the basis limit and ωB97M-V's solvation. The separate reactants are the cluster alone, and the etchant with its waters, each at 1 mol/L but for water, which is pure. Every method's barrier is along the path whose top is the lowest found by ωB97M-V, though it may start from a minimum beside that path, and every method's highest free energy is on that same path, which needn't be the lowest by the other methods. These calculations missed their check against measurements. ωB97M-V's barriers are 13 kJ/mol (17%) off on average for molecules in water, and order 49 of 53 clearly different pairs rightly, but its differences are about as far off as the measured ones are large. Against films' etch rates it's 27 kJ/mol (30%) off for Si, Ge and their compounds, and 44 (54%) too low for metals' oxides. It orders only 24 of 35 clear pairs of films rightly, and wrongly makes nitride faster than silica in dilute HF, and Ge slower than Si in H₂O₂.", {"for": ["OH⁻", "H₃O⁺ (hydrolysis)"], "about": "Water's own path also runs in such a bath, so a barrier above water's doesn't mean that this etchant slows the step."}], "members": [{"member": "water", "note": "Associative.", "ωB97M-V": 49.6, "PBE0-D3(BJ)": 39.5, "r²SCAN-D4": 32.0, "LC-ωPBE-D3(BJ)": 44.2, "ωB97M-V in C-PCM": 52.2}, {"member": "OH⁻", "note": "Associative.", "ωB97M-V": 49.5, "PBE0-D3(BJ)": 53.2, "r²SCAN-D4": 46.0, "LC-ωPBE-D3(BJ)": 46.6, "ωB97M-V in C-PCM": 56.5}, {"member": "H₃O⁺ (hydrolysis)", "note": "Associative.", "ωB97M-V": 24.7, "PBE0-D3(BJ)": 29.4, "r²SCAN-D4": 20.7, "LC-ωPBE-D3(BJ)": 30.5, "ωB97M-V in C-PCM": 25.0}, {"member": "HF", "note": "Associative.", "ωB97M-V": 29.6, "PBE0-D3(BJ)": 36.1, "r²SCAN-D4": 31.2, "LC-ωPBE-D3(BJ)": 33.5, "ωB97M-V in C-PCM": 31.8}, {"member": "F⁻", "note": "Associative.", "ωB97M-V": 56.0, "PBE0-D3(BJ)": 51.5, "r²SCAN-D4": 41.9, "LC-ωPBE-D3(BJ)": 59.8, "ωB97M-V in C-PCM": 50.7}, {"member": "HF₂⁻", "note": "Associative.", "ωB97M-V": 23.9, "PBE0-D3(BJ)": 33.9, "r²SCAN-D4": 26.6, "LC-ωPBE-D3(BJ)": 26.6, "ωB97M-V in C-PCM": 28.4}, {"member": "H₃PO₄", "note": "Associative. Its record lists a doubt.", "ωB97M-V": 26.8, "PBE0-D3(BJ)": 28.6, "r²SCAN-D4": 29.2, "LC-ωPBE-D3(BJ)": 33.6, "ωB97M-V in C-PCM": 22.7}], "agreement": {"margin": 4.0, "all methods": {"on_each_member's_sign": {"agree": 7, "disagree": 0}, "on_each_pair's_order": {"agree": 10, "disagree": 2, "too_close_to_tell": 9}}, "PBE0-D3(BJ) against ωB97M-V": {"on_each_member's_sign": {"agree": 7, "disagree": 0}, "on_each_pair's_order": {"agree": 13, "disagree": 0, "too_close_to_tell": 8}, "mean_difference": 1.73, "mean_absolute_difference_as_percent_of_the_mean_size": 15.9, "mean_absolute_difference_in_changes_between_members_as_percent_of_their_mean_size": 50.5}, "r²SCAN-D4 against ωB97M-V": {"on_each_member's_sign": {"agree": 7, "disagree": 0}, "on_each_pair's_order": {"agree": 13, "disagree": 1, "too_close_to_tell": 7}, "mean_difference": -4.64, "mean_absolute_difference_as_percent_of_the_mean_size": 17.6, "mean_absolute_difference_in_changes_between_members_as_percent_of_their_mean_size": 58.9}, "LC-ωPBE-D3(BJ) against ωB97M-V": {"on_each_member's_sign": {"agree": 7, "disagree": 0}, "on_each_pair's_order": {"agree": 15, "disagree": 0, "too_close_to_tell": 6}, "mean_difference": 2.1, "mean_absolute_difference_as_percent_of_the_mean_size": 12.0, "mean_absolute_difference_in_changes_between_members_as_percent_of_their_mean_size": 32.7}, "ωB97M-V in C-PCM against ωB97M-V": {"on_each_member's_sign": {"agree": 7, "disagree": 0}, "on_each_pair's_order": {"agree": 13, "disagree": 1, "too_close_to_tell": 7}, "mean_difference": 1.03, "mean_absolute_difference_as_percent_of_the_mean_size": 10.0, "mean_absolute_difference_in_changes_between_members_as_percent_of_their_mean_size": 33.4}}}, {"quantity": "the path's highest free energy above the separate reactants at 25 °C, in kJ/mol", "methods_and_checks": ["Each cluster is a free molecule, whose name gives the bond that breaks after a dash, or as atoms 1 and 2 of its SMILES, and one step's rate isn't a film's etch rate. The functionals' values are def2-TZVPD single points by PySCF 2.15.1, in SMD water unless another continuum is named, on B3LYP-D4's structures, which a learned potential proposed, and with B3LYP-D4's vibrations. Any CCSD(T) is Psi4 1.11's DLPNO, with MP2's correction to the basis limit and ωB97M-V's solvation. The separate reactants are the cluster alone, and the etchant with its waters, each at 1 mol/L but for water, which is pure. Every method's barrier is along the path whose top is the lowest found by ωB97M-V, though it may start from a minimum beside that path, and every method's highest free energy is on that same path, which needn't be the lowest by the other methods. These calculations missed their check against measurements. ωB97M-V's barriers are 13 kJ/mol (17%) off on average for molecules in water, and order 49 of 53 clearly different pairs rightly, but its differences are about as far off as the measured ones are large. Against films' etch rates it's 27 kJ/mol (30%) off for Si, Ge and their compounds, and 44 (54%) too low for metals' oxides. It orders only 24 of 35 clear pairs of films rightly, and wrongly makes nitride faster than silica in dilute HF, and Ge slower than Si in H₂O₂.", {"for": ["OH⁻", "H₃O⁺ (hydrolysis)"], "about": "Water's own path also runs in such a bath, so a barrier above water's doesn't mean that this etchant slows the step."}], "members": [{"member": "water", "ωB97M-V": 49.6, "PBE0-D3(BJ)": 39.4, "r²SCAN-D4": 26.9, "LC-ωPBE-D3(BJ)": 44.2, "ωB97M-V in C-PCM": 52.2}, {"member": "OH⁻", "ωB97M-V": 40.5, "PBE0-D3(BJ)": 37.3, "r²SCAN-D4": 27.2, "LC-ωPBE-D3(BJ)": 42.8, "ωB97M-V in C-PCM": 43.1}, {"member": "H₃O⁺ (hydrolysis)", "ωB97M-V": 11.1, "PBE0-D3(BJ)": 12.2, "r²SCAN-D4": 1.5, "LC-ωPBE-D3(BJ)": 20.9, "ωB97M-V in C-PCM": 9.9}, {"member": "HF", "ωB97M-V": 17.9, "PBE0-D3(BJ)": 20.4, "r²SCAN-D4": 9.8, "LC-ωPBE-D3(BJ)": 24.0, "ωB97M-V in C-PCM": 23.2}, {"member": "F⁻", "ωB97M-V": 56.0, "PBE0-D3(BJ)": 51.5, "r²SCAN-D4": 41.9, "LC-ωPBE-D3(BJ)": 59.8, "ωB97M-V in C-PCM": 50.7}, {"member": "HF₂⁻", "ωB97M-V": 23.9, "PBE0-D3(BJ)": 24.7, "r²SCAN-D4": 15.3, "LC-ωPBE-D3(BJ)": 23.6, "ωB97M-V in C-PCM": 28.4}, {"member": "H₃PO₄", "ωB97M-V": 4.3, "PBE0-D3(BJ)": 2.2, "r²SCAN-D4": -4.3, "LC-ωPBE-D3(BJ)": 6.2, "ωB97M-V in C-PCM": 12.1}], "agreement": {"margin": 4.0, "all methods": {"on_each_member's_sign": {"agree": 5, "disagree": 1, "too_close_to_tell": 1}, "on_each_pair's_order": {"agree": 15, "disagree": 0, "too_close_to_tell": 6}}, "PBE0-D3(BJ) against ωB97M-V": {"on_each_member's_sign": {"agree": 6, "disagree": 0, "too_close_to_tell": 1}, "on_each_pair's_order": {"agree": 20, "disagree": 0, "too_close_to_tell": 1}, "mean_difference": -2.23, "mean_absolute_difference_as_percent_of_the_mean_size": 12.0, "mean_absolute_difference_in_changes_between_members_as_percent_of_their_mean_size": 20.9}, "r²SCAN-D4 against ωB97M-V": {"on_each_member's_sign": {"agree": 5, "disagree": 1, "too_close_to_tell": 1}, "on_each_pair's_order": {"agree": 20, "disagree": 0, "too_close_to_tell": 1}, "mean_difference": -12.1, "mean_absolute_difference_as_percent_of_the_mean_size": 41.8, "mean_absolute_difference_in_changes_between_members_as_percent_of_their_mean_size": 23.4}, "LC-ωPBE-D3(BJ) against ωB97M-V": {"on_each_member's_sign": {"agree": 7, "disagree": 0}, "on_each_pair's_order": {"agree": 17, "disagree": 0, "too_close_to_tell": 4}, "mean_difference": 2.6, "mean_absolute_difference_as_percent_of_the_mean_size": 14.6, "mean_absolute_difference_in_changes_between_members_as_percent_of_their_mean_size": 23.7}, "ωB97M-V in C-PCM against ωB97M-V": {"on_each_member's_sign": {"agree": 7, "disagree": 0}, "on_each_pair's_order": {"agree": 19, "disagree": 0, "too_close_to_tell": 2}, "mean_difference": 2.33, "mean_absolute_difference_as_percent_of_the_mean_size": 14.4, "mean_absolute_difference_in_changes_between_members_as_percent_of_their_mean_size": 21.3}}}, {"quantity": "the free energy of the whole reaction with the neutral reagent, between separate molecules with no explicit water at 25 °C, in kJ/mol", "methods_and_checks": ["Each cluster is a free molecule, whose name gives the bond that breaks after a dash, or as atoms 1 and 2 of its SMILES, and one step's rate isn't a film's etch rate. The functionals' values are def2-TZVPD single points by PySCF 2.15.1, in SMD water unless another continuum is named, on B3LYP-D4's structures, which a learned potential proposed, and with B3LYP-D4's vibrations. Any CCSD(T) is Psi4 1.11's DLPNO, with MP2's correction to the basis limit and ωB97M-V's solvation. The separate reactants are the cluster alone, and the etchant with its waters, each at 1 mol/L but for water, which is pure.", "Against eight measured equilibria, ωB97M-V's net reactions are 28 kJ/mol (109%) too favourable for the four in which HF replaces a borate's OH, and 6 (47%) off on average for the rest.", {"for": ["HF"], "about": "Against the NBS tables (Wagman et al., J. Phys. Chem. Ref. Data 11, Suppl. 2, 1982), ωB97M-V in SMD hydrates a lone HF 14 kJ/mol (43%) too weakly, and a water 4 kJ/mol (16%) too strongly, which by itself makes the side with HF too high."}], "members": [{"member": "water", "ωB97M-V": -44.4, "PBE0-D3(BJ)": -42.2, "r²SCAN-D4": -47.3, "LC-ωPBE-D3(BJ)": -41.1, "CCSD(T)": -44.9, "ωB97M-V in C-PCM": -50.0}, {"member": "HF", "ωB97M-V": -78.5, "PBE0-D3(BJ)": -75.1, "r²SCAN-D4": -83.5, "LC-ωPBE-D3(BJ)": -74.2, "CCSD(T)": -80.0, "ωB97M-V in C-PCM": -81.8}, {"member": "H₃PO₄", "ωB97M-V": -37.0, "PBE0-D3(BJ)": -35.3, "r²SCAN-D4": -38.9, "LC-ωPBE-D3(BJ)": -35.6, "CCSD(T)": -39.1, "ωB97M-V in C-PCM": -44.4}], "agreement": {"margin": 4.0, "all methods": {"on_each_member's_sign": {"agree": 3, "disagree": 0}, "on_each_pair's_order": {"agree": 3, "disagree": 0}}, "PBE0-D3(BJ) against ωB97M-V": {"on_each_member's_sign": {"agree": 3, "disagree": 0}, "on_each_pair's_order": {"agree": 3, "disagree": 0}, "mean_difference": 2.43, "mean_absolute_difference_as_percent_of_the_mean_size": 4.6, "mean_absolute_difference_in_changes_between_members_as_percent_of_their_mean_size": 4.1}, "r²SCAN-D4 against ωB97M-V": {"on_each_member's_sign": {"agree": 3, "disagree": 0}, "on_each_pair's_order": {"agree": 3, "disagree": 0}, "mean_difference": -3.27, "mean_absolute_difference_as_percent_of_the_mean_size": 6.1, "mean_absolute_difference_in_changes_between_members_as_percent_of_their_mean_size": 7.5}, "LC-ωPBE-D3(BJ) against ωB97M-V": {"on_each_member's_sign": {"agree": 3, "disagree": 0}, "on_each_pair's_order": {"agree": 3, "disagree": 0}, "mean_difference": 3.0, "mean_absolute_difference_as_percent_of_the_mean_size": 5.6, "mean_absolute_difference_in_changes_between_members_as_percent_of_their_mean_size": 7.0}, "CCSD(T) against ωB97M-V": {"on_each_member's_sign": {"agree": 3, "disagree": 0}, "on_each_pair's_order": {"agree": 3, "disagree": 0}, "mean_difference": -1.37, "mean_absolute_difference_as_percent_of_the_mean_size": 2.6, "mean_absolute_difference_in_changes_between_members_as_percent_of_their_mean_size": 3.9}, "ωB97M-V in C-PCM against ωB97M-V": {"on_each_member's_sign": {"agree": 3, "disagree": 0}, "on_each_pair's_order": {"agree": 3, "disagree": 0}, "mean_difference": -5.43, "mean_absolute_difference_as_percent_of_the_mean_size": 10.2, "mean_absolute_difference_in_changes_between_members_as_percent_of_their_mean_size": 9.9}}}]}